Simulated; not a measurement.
{"property": "core-level binding energies and their shifts (XPS)", "surface": "Ru(0001), with a full layer of H in fcc hollows", "species": "AlHMe2 (hydridodimethylaluminium), adsorbed whole. 1 of its H is bonded to 1 Ru of the surface; its Al is bonded to 2 Ru of the surface. Within the slab 1 Ru–H bond opened.", "structure_from": "r²SCAN+rVV10 in our DFT code relaxed it, after a search with a learned potential. It's the lowest structure found in which the adsorbate stays whole, and its reactions, which may lead lower, weren't searched for. In that functional it lies at -1.26 eV from the clean slab and the free adsorbate.", "series": ["Core levels after adsorption of compounds of Al on Ru(0001), with a full layer of H in fcc hollows, changing the ligands", "Core levels after adsorption of AlHMe2 on Ru(0001), changing how the surface is ended"], "slab": "The slab was cut from the bulk crystal, with 4 atomic layers. The lowest 2 are held at the bulk's places. Here its cell has 64 Ru, 23 H, Al and 2 C in all, on 1.01 nm², which makes 0.99 of the added species per nm².", "definition": "A binding energy is the energy that takes one electron out of that atom's core shell, with the other electrons relaxed and the nuclei held, as in the main line of an X-ray photoelectron spectrum (XPS). It counts from the Fermi level. For a shift from a gas, the clean face's work function is added. A shift is this line less the other, so that a positive one is a higher binding energy. Its initial-state part is the change in the depth of the shell's Kohn–Sham level without a hole, and its final-state part is the rest, which is negative where the hole is better screened. Satellites, multiplets and vibrations are left out.", "method": "Plane-wave PAW DFT in VASP 6.6.1, in r²SCAN, RPBE and PBEsol, all on that one structure, with a cutoff of 450 eV, real-space projectors, Gaussian smearing of 0.15 eV, a shifted 3×3 mesh, and the Coulomb kernel cut off across the vacuum. The PAW files are Ru, H, Al_GW and C. Each energy is the difference of two self-consistent total energies, with and without the hole (ΔSCF). The hole is spherical and has no spin, and the rest of the core is frozen. The runs have no spin. The electron goes to the Fermi level. Our own classical correction, for a charge and its mirror image with the calculated dipole, takes out the repulsion of the hole's periodic images. Charges are Bader's, from critic2, and count the hole's own. They're only a rough guide to a shift, since a hole makes its atom's basin swell, and the border between two atoms of one element moves easily. So a species' gain of Bader electrons overstates what the hole draws from the slab, most of all where its atom is bonded to the surface. A bond here is a distance within about 0.4 Å of the sum of two covalent radii.", "scale": "The calculation gives only differences, so each functional is made to match one measured line of each element, which no shift depends on: Al 2p3/2 at 72.7 eV from the Fermi level in aluminium (as given by Preobrajenski et al., 2021); C 1s at 290.84 eV in CH4 gas (as given by Wang and Chong, 2025); Ru 3d5/2 at 280 eV from the Fermi level in ruthenium (as given by the X-Ray Data Booklet).", "known_errors": "Our lab check was on faces of metals, clean and with atoms or small molecules. r²SCAN missed 19 measured shifts of the substrate's own top atoms by 0.07 eV on average, or 20% of their mean size (RPBE by 0.06 eV and PBEsol by 0.06 eV), and by 0.1 at most, and had the right sign in 15 of the 15 of 0.2 eV or more. It missed 34 binding energies by 0.20 eV on average, or 0.05% (RPBE by 0.26 eV and PBEsol by 0.27 eV), and by 0.7 at most. In a change of those from one species or surface to another it missed by 0.29 eV, or 23% of the changes' mean size. That met our own marks. It had no case like this one, with such a species on this sort of substrate, so these values' errors may be larger. The scale of Al is set in a metallic crystal, and carries over to other materials less well. On such scales r²SCAN's binding energies of gases were off from measurements by -0.1 to +0.1 eV for Sn, -1.2 to -0.3 eV for Ti, -1.1 to -0.3 eV for Cr, +0.3 to +0.4 eV for Fe and +0.2 to +0.9 eV for Co (at most 0.3%), and no other element was tested. A distance between such a line and another element's has that error too, and shifts between like compounds should be surer. On the molecules by which we chose the PAW files, r²SCAN's shifts differed on average from those of all-electron PySCF, whose whole core relaxes, by 0.15 eV for Al (6%; 6 molecules; 0.09 eV in the final-state part alone), 0.05 eV for C (1%; 10 molecules; 0.03 eV in the final-state part alone) and 0.34 eV for Ru (5%; 3 molecules; 0.07 eV in the final-state part alone). In tests on Al, Cu or Ru, a line moved by 0.02 eV on average and 0.07 at most with the holes twice as far apart, at the same coverage (6 holes, in PBEsol); by 0.01 eV on average and 0.02 at most with a finer k-mesh (6 holes, in PBEsol); by 0.04 eV on average and 0.14 at most with a cutoff of 600 eV and exact projectors (6 holes, in r²SCAN). At the top of a tall species the holes' distance moved one by 0.11 eV. No thicker slab of a metal was tested. No shift of a surface species from a free molecule was checked against measurements, and such a one also has the error of the face's vacuum level. The lines are for this coverage, and include the field of the species in the other cells. In three PBEsol tests outside metals, a quarter of the coverage moved a line by 0.14 to 0.37 eV, or 14 to 27% of the species' change to the vacuum level. A line also depends on its structure: bonds 0.02 Å shorter moved one molecule's Hf 4f by 0.22 eV.", "substrate": {"about": "Its own lines are of a hole in a supercell of 96 atoms of the bulk crystal, at the slab's calculated lattice. The scales' crystals have lattices of their own, so even a pure metal's line can differ a little from the one that sets its scale.", "binding_energy_eV": {"Ru 3d5/2": {"r²SCAN": 279.99, "RPBE": 280.0, "PBEsol": 279.99}}, "clean_face's_work_function_eV": {"r²SCAN": 5.0, "RPBE": 4.84, "PBEsol": 5.03}, "work_function_with_the_species_in_r²SCAN_eV": 4.97}, "lines": [{"line": "Al 2p3/2", "atom": "Al1", "which_is": "Al in AlHMe2, bonded to H and 2 C, and to 2 Ru of the surface", "atoms_like_it_with_itself": 1, "bond_lengths_ang": {"H": [1.81], "C": [1.96, 1.97], "surface Ru": [2.7, 2.9]}, "height_over_the_clean_face's_outermost_heavy_atom_ang": 2.5, "binding_energy_eV": {"r²SCAN": 72.47, "RPBE": 72.51, "PBEsol": 72.46}, "shifts": [{"from": "free AlHMe2's Al bonded to H and 2 C", "eV": {"r²SCAN": -2.33, "RPBE": -2.4, "PBEsol": -2.29}, "initial-state_part_in_r²SCAN_eV": 0.6, "final-state_part_in_r²SCAN_eV": -2.93}], "in_r²SCAN": {"bader_charge_without_and_with_the_hole_e": [2.21, 1.83], "species'_gain_of_bader_electrons_with_the_hole": 0.98, "correction_for_the_hole's_images_already_included_eV": -0.04}}, {"line": "C 1s", "atom": "C2", "which_is": "C in AlHMe2, bonded to 3 H and Al", "atoms_like_it_with_itself": 2, "bond_lengths_ang": {"H": [1.09, 1.09, 1.1], "Al": [1.97]}, "height_over_the_clean_face's_outermost_heavy_atom_ang": 3.7, "binding_energy_eV": {"r²SCAN": 282.78, "RPBE": 282.89, "PBEsol": 282.91}, "shifts": [{"from": "free AlHMe2's C bonded to 3 H and Al", "eV": {"r²SCAN": -1.87, "RPBE": -1.91, "PBEsol": -1.81}, "initial-state_part_in_r²SCAN_eV": 0.13, "final-state_part_in_r²SCAN_eV": -2.0}], "in_r²SCAN": {"bader_charge_without_and_with_the_hole_e": [-0.71, -1.35], "species'_gain_of_bader_electrons_with_the_hole": 0.37, "correction_for_the_hole's_images_already_included_eV": -0.2}}, {"line": "Ru 3d5/2", "atom": "Ru3", "which_is": "surface Ru bonded to 3 H and 9 Ru, and to Al of the species", "atoms_like_it_with_itself": 2, "bond_lengths_ang": {"H": [1.69, 1.77, 1.82], "Ru": "2.67 to 2.74", "species Al": [2.7]}, "height_over_the_clean_face's_outermost_heavy_atom_ang": 0.1, "binding_energy_eV": {"r²SCAN": 279.79, "RPBE": 279.81, "PBEsol": 279.76}, "shifts": [{"from": "the substrate's own line", "eV": {"r²SCAN": -0.2, "RPBE": -0.19, "PBEsol": -0.24}, "initial-state_part_in_r²SCAN_eV": -0.25, "final-state_part_in_r²SCAN_eV": 0.05}], "in_r²SCAN": {"bader_charge_without_and_with_the_hole_e": [-0.09, -0.37], "range_of_the_like_atoms'_initial-state_shifts_from_this_one_eV": [0.0, 0.21], "correction_for_the_hole's_images_already_included_eV": 0.0}}], "agreement_of_the_functionals": {"shifts_whose_sign_they_agree_on": 3, "shifts_whose_sign_they_disagree_on": 0, "their_mean_span": "0.09 eV, or 6% of the shifts' mean size"}, "clean_face's_top_atoms'_binding_energies_in_r²SCAN_eV": ["Ru bonded to 3 H and 9 Ru, 0.0 Å deep: 279.77", "Ru bonded to 12 Ru, 2.1 Å deep: 280.10"], "structure": {"about": "In Å, with z along the outward normal. The atoms with lines are numbered, and the rest of the species and the slab's nearest atoms follow.", "cell_ang": [[10.788, 0.0, 0.0], [-5.394, 9.343, 0.0], [0.0, 0.0, 22.0]], "atoms": ["Al1 0.00 0.00 0.00", "C2 1.13 1.14 1.14", "Ru3 -0.33 1.06 -2.46", "H 1.19 -1.14 -0.75", "H 1.12 0.78 2.17", "H 0.76 2.17 1.14", "H 2.17 1.18 0.80", "C -1.41 -0.99 0.95", "H -2.31 -0.38 1.04", "H -1.71 -1.94 0.50", "H -1.05 -1.19 1.96", "Ru 1.02 -1.24 -2.41", "H 0.97 1.11 -1.37", "H -3.00 7.25 -1.55", "H -1.64 0.41 -1.46", "H -0.42 2.63 -1.53", "H -5.74 7.23 -1.58", "H -3.06 -2.05 -1.52", "Ru -0.34 -0.47 -4.64", "Ru -1.69 1.86 -4.65", "Ru 1.01 1.85 -4.66", "Ru -1.71 -1.27 -2.56", "Ru 2.39 1.08 -2.54", "Ru -3.05 1.08 -2.55", "Ru 1.02 3.44 -2.56", "Ru -1.70 3.44 -2.56", "H 2.42 2.65 -1.53", "H 3.70 0.29 -1.49", "Ru 3.73 -1.25 -2.55", "H -7.08 4.98 -1.49", "H -3.04 2.64 -1.52", "Ru -3.02 5.72 -2.55", "H -4.38 4.98 -1.50", "H -4.37 0.31 -1.50", "Ru -5.74 5.72 -2.55"]}, "run_times": ["the ground state of a slab in VASP, in PBEsol and then RPBE and then r²SCAN (90 atoms): 1,468 s on 16 vCPUs (AMD EPYC).", "a core hole of a slab in VASP, in PBEsol and then RPBE and then r²SCAN, 3 runs (90 atoms): 1,175 to 2,296 s each on 16 vCPUs (AMD EPYC)."]}